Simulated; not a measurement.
{"formula": "Hf4CuSi4", "space_group": "C2/m", "property": "optical response and colour of a metal", "method": {"name": "r²SCAN", "program": "dft", "known_error": "In our tests on 21 metals, its reflectance near 633 nm missed the measured one by 4 percentage points in the median, but by 19 to 28 in copper, TiN and AuAl₂, and in an earlier test by 38 in VN."}, "notes": ["The spectrum is that of independent particles, without local fields or spin–orbit coupling. The free electrons' damping isn't calculated, but taken as 0.1 eV. The transitions between bands are smeared by 0.1 eV, and their lifetimes, which would smooth peaks and dips, are left out.", "A reflectance is a flat surface's at normal incidence, and the colour is that of its mirror reflection in daylight. They and ε are means over polarisations. The film is free-standing and has that mean ε, and the sunlight is AM1.5G. The sphere is far smaller than the wavelength, and a value for a range is a mean over photon energy.", "The lowest plasmon is taken as the first energy at which ε₁ rises through zero with an ε₂ under 2, or under 5 if that zero is sharp. The strongest peak of energy loss can lie far higher. Over 8 eV ε₁ often grazes zero, so the plasmon can be many eV wide, and another zero could have counted. Its energy hasn't been tested against measurement."], "structure": {"cell": {"a": 9.682, "b": 3.735, "c": 8.621, "beta": 109.67}, "sites": [["Hf", "4i", 0.1083, 0, 0.3799], ["Hf", "4i", 0.2456, 0, 0.8422], ["Cu", "2a", 0, 0, 0], ["Si", "4i", 0.3859, 0, 0.3865], ["Si", "4i", 0.4627, 0, 0.1487]], "relaxed_in": "r²SCAN", "starting_structure": "a measured one from the Crystallography Open Database"}, "values": {"unscreened_plasma_energy_of_free_electrons_eV": 3.35, "least_unscreened_plasma_energy_over_polarisations_eV": 3.19, "polarisation_of_plasmon_and_onset": "in the direction in which the crystal conducts best", "lowest_plasmon_eV": 18.95, "interband_onset_eV": null, "reflectance_percent": {"450 nm": 47, "550 nm": 49, "633 nm": 51, "650 nm": 51}, "permittivity_at_633_nm": {"ε1": 4.4, "ε2": 20}, "interband_ε2": {"0.5 eV": 21, "0.75 eV": 29, "1 eV": 33, "1.25 eV": 31, "1.5 eV": 24, "2 eV": 20, "3 eV": 15, "5 eV": 12}, "colour_CIELAB": {"L*": 75, "a*": 0, "b*": 2, "C*": 2}, "sunlight_absorbed_by_an_opaque_piece_percent": 47, "daylight_through_a_10_nm_film_percent": 24, "width_of_hyperbolic_range_eV": 0.0, "absorption_of_a_small_sphere_in_water_um2_per_um3": {"400 to 700 nm": 13, "700 to 1350 nm": 4.6}, "mean_interband_ε2_from_800_to_2500_nm": 29}, "ground_state": {"method": "r²SCAN", "program": "dft", "energy_above_hull_meV_per_atom": 0, "magnetic_order": "none"}, "notes_on_the_results": {"notes": ["The free electrons' plasma energy is 3.35 eV (3.6 along a, 3.3 along b and 3.2 perpendicular to the ab plane). The plasmon is given for light polarised in the direction in which the crystal conducts best. That polarisation's ε₁ first rises through zero at 0.54 eV, but with an ε₂ of 29 that is too damped to count as a plasmon. The lowest zero that is sharp, or has little loss, is the plasmon at 18.95 eV.", "Up to 8 eV, the mean ε₂ of the transitions between bands has a local peak of 33 at 1.0 eV. For light polarised in the direction in which the crystal conducts best, the ε₂ of the transitions between bands is already over 1 at 0.3 eV, the lowest energy that is looked at, so no onset is given. A clear window, in which it stays under 1 just above the plasmon, is looked for only where the plasmon lies under 5 eV.", "At 633 nm, depending on the polarisation, the reflectance runs from 50 to 53%, a contrast of 3 points.", "The absorption of a small sphere of it in water has no strong, clear peak between 0.5 and 5 eV, but rises to 40 μm² per μm³ by 5 eV. The sphere's plasmon needs ε₁ near −3.5 and a small ε₂.", "From 3.97 eV to 6.02 eV, ε₁ is negative for one polarisation and positive for another, and that is the widest of several such stretches. But to count as hyperbolic it has to be larger in size than ε₂ in both, and no such range is 0.05 eV wide. Within that stretch it comes nearest at 5.17 eV, where ε is −1.5 + 11i perpendicular to the ab plane and 1.6 + 12i along b."]}, "run_times": {"this_property": ["r²SCAN single point with independent-particle optics (9 atoms, 400 k-points, 65 empty bands): 32 min on 16 vCPUs (AMD EPYC)."]}}